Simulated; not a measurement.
{"formula": "Rb2PdCrS4", "space_group": "Fddd", "property": "band gap", "method": {"name": "HSE06, without phonons or spin–orbit coupling, but for the values that name the coupling", "program": "dft", "known_error": "In our tests on eight compounds of Cr, Fe, Co or Ni without moments, HSE06's gap was always wider than the measured one, by 0.5 to 2.3 eV, about as much as it lay above plain r²SCAN's."}, "notes": ["HSE06's band edges were sought on its k-mesh, at points where the ground state's bands lie at or near their edges, and where its own levels pointed to a narrower gap. So a place that symmetry doesn't fix is usually taken from those bands, and is only rough.", "Coordinates of k are in the reciprocal axes of the conventional cell."], "structure": {"origin_choice": 2, "cell": {"a": 5.445, "b": 13.255, "c": 22.777}, "sites": [["Rb", "16g", 0.125, 0.125, 0.4443], ["Pd", "8a", 0.125, 0.125, 0.125], ["Cr", "8b", 0.125, 0.125, 0.625], ["S", "32h", 0.0891, 0.2796, 0.9301]], "relaxed_in": "r²SCAN+rVV10", "starting_structure": "a calculated one from the Alexandria database"}, "values": {"band_gap_eV": 1.13, "gap_type": "indirect", "valence_top_at": "near k = (0.51, 0.01, 0)", "conduction_bottom_at": "Γ", "least_direct_gap_eV": 1.28, "least_direct_gap_at": "near k = (0.46, 0, 0)", "band_gap_with_spin_orbit_eV": 1.13}, "ground_state": {"method": "r²SCAN+rVV10", "program": "dft", "energy_above_hull_meV_per_atom": 115, "band_gap_eV": 0.39, "magnetic_order": "none"}, "notes_on_the_results": {"notes": ["Spin–orbit coupling doesn't change the gap in r²SCAN on this structure, and so is taken not to change HSE06's."]}, "run_times": {"this_property": ["HSE06 single point with band energies (16 atoms, 40 k-points, bands at 3 k-points): 28 s on 32 vCPUs (Intel Xeon).", "r²SCAN single point (16 atoms, 20 k-points): 13 s on 4 vCPUs (Intel Xeon).", "r²SCAN single point (16 atoms, 160 k-points): 12 s on 16 vCPUs (Intel Xeon).", "r²SCAN single point with band energies, 3 runs (16 atoms, 81 k-points): from 13 s (bands at 33 k-points) to 14 s (bands at 74 k-points) on 16 vCPUs (Intel Xeon), summing to 40 s.", "r²SCAN+SOC single point with band energies (16 atoms, 40 k-points, with a search for the band edges over many further k-points): 24 s on 16 vCPUs (Intel Xeon).", "Together these used 36 vCPU-minutes.", "Of these, the runs added for a study of the band edges with spin–orbit coupling (methods run: r²SCAN, r²SCAN+SOC) used 21 vCPU-minutes.", "A calculation may also rest on runs that weren't added for it."]}}